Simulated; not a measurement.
{"formula": "La2PdPtGe4", "space_group": "Amm2", "property": "orbital make-up of the electronic states", "method": {"name": "r²SCAN, with Löwdin's projections of the states", "program": "our DFT code", "known_error": "In our tests on 61 crystals, our DFT code and VASP agreed within 0.05 eV on a centre and 1 point on a share nine times in ten, but another choice of orbitals often changes a share by 10 to 60% of itself, and typically moves a centre by 0.1 eV, or by 0.3 for an early metal's d and 0.7 for a metal's p."}, "notes": ["Our DFT code projects the states on free atoms' orbitals, made orthogonal by Löwdin's method, and our own script averages over energy, so counts and shares are approximate.", "A shell's centre is the mean energy of the middle 80% of its filled states, over all its element's atoms, and its marks are the means around their 10% and 90% points. Its count includes its share of the bonds, so a formally empty shell has one too.", "Energies are from the Fermi level, and states are counted down to −12 eV, or −17 for La 5d, Ge 4s and Ge 4p. A shell may have gaps between its marks, so its centre is a mean and needn't be a level. Weight in a distant band can pull a mark far out, and the centre too.", "Densities of states are of both spins, and are converged to about 5%, except beside narrow peaks and in dips. Those at the Fermi level are averaged over about 0.1 eV, so beside a steep edge they take in its tail.", "The rest of the states lies in shells that aren't named, such as most elements' outer s, or in no orbital, as between the atoms. Most metals' empty p shells aren't projected on, so their neighbours' counts and shares take in part of that weight.", "The d shell of La is wide enough to take in part of the neighbours' states, so its weight in the filled states and at the Fermi level can be too high.", "The f shell of La is empty in the free atom, so its count is mixed in from other states, and its weight in the filled states and at the Fermi level depends much on the projection.", "These states are calculated without spin–orbit coupling, which would split Pt 5d."], "structure": {"cell": {"a": 4.43, "b": 4.41, "c": 17.358}, "sites": [["La", "2a", 0, 0, 0], ["La", "2b", 0.5, 0, 0.2169], ["Pd", "2a", 0, 0, 0.786], ["Pt", "2b", 0.5, 0, 0.4292], ["Ge", "2a", 0, 0, 0.3579], ["Ge", "2a", 0, 0, 0.6437], ["Ge", "2b", 0.5, 0, 0.5711], ["Ge", "2b", 0.5, 0, 0.8566]], "relaxed_in": "r²SCAN", "starting_structure": "a calculated one from the Open Quantum Materials Database"}, "values": {"filled_shells": {"La 5d": {"electrons_per_atom": 2.1, "centre_eV": -2.54, "lower_mark_eV": -8.2, "upper_mark_eV": -0.4}, "La 4f": {"electrons_per_atom": 0.2, "centre_eV": -1.8, "lower_mark_eV": -5.6, "upper_mark_eV": -0.2}, "Pd 4d": {"electrons_per_atom": 9.2, "centre_eV": -3.86, "lower_mark_eV": -5.4, "upper_mark_eV": -2.1}, "Pt 5d": {"electrons_per_atom": 8.9, "centre_eV": -4.05, "lower_mark_eV": -5.9, "upper_mark_eV": -2.0}, "Ge 4s": {"electrons_per_atom": 1.4, "centre_eV": -8.76, "lower_mark_eV": -10.7, "upper_mark_eV": -2.9}, "Ge 4p": {"electrons_per_atom": 2.7, "centre_eV": -3.16, "lower_mark_eV": -6.8, "upper_mark_eV": -0.7}}, "states_at_the_fermi_level_per_eV_per_atom": 0.33, "mean_states_per_eV_per_atom_in_ranges_from_the_fermi_level": {"−1.5 to 0 eV": 0.51, "−0.3 to 0 eV": 0.38, "0 to 0.3 eV": 0.33, "0 to 1.5 eV": 0.37}, "shares_at_the_fermi_level_percent": {"Ge 4p": 37, "La 5d": 29, "Pd 4d": 9, "Pt 5d": 8, "La 4f": 6, "Ge 4s": 6, "the rest": 5}, "states_at_the_fermi_level_per_eV_per_atom_of_its_element": {"La 5d": 0.38, "La 4f": 0.081, "Pd 4d": 0.22, "Pt 5d": 0.2, "Ge 4s": 0.04, "Ge 4p": 0.24}}, "ground_state": {"method": "r²SCAN", "program": "our DFT code", "energy_above_hull_meV_per_atom": 1, "magnetic_order": "none"}, "notes_on_the_results": {"notes": ["Within 1.5 eV of the Fermi level the density of states, per eV and atom and averaged over about 0.1 eV, is highest (0.60) at −1.05 eV. Within 1.5 eV of the Fermi level it is lowest (0.28) at +0.80 eV."]}, "run_times": {"this_property": ["Our DFT code, r²SCAN single point with density of states (8 atoms, 8×8×8 k-mesh, 15×15×15 k-mesh for the density of states): 74 s on 16 vCPUs (AMD EPYC)."]}}